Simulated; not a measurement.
{"formula": "C36H29N3O8", "space_group": "P1", "property": "orbital make-up of the electronic states", "method": {"name": "r²SCAN+rVV10, with Löwdin's projections of the states", "program": "our DFT code", "known_error": "In our tests on 61 crystals, our DFT code and VASP agreed within 0.05 eV on a centre and 1 point on a share nine times in ten, but another choice of orbitals often changes a share by 10 to 60% of itself, and typically moves a centre by 0.1 eV, or by 0.3 for an early metal's d and 0.7 for a metal's p."}, "notes": ["Our DFT code projects the states on free atoms' orbitals, made orthogonal by Löwdin's method, and our own script averages over energy, so counts and shares are approximate.", "A shell's centre is the mean energy of the middle 80% of its filled states, over all its element's atoms, and its marks are the means around their 10% and 90% points. Its count includes its share of the bonds, so a formally empty shell has one too.", "Energies are from the valence-band top, and states are counted down to −12 eV. A shell may have gaps between its marks, so its centre is a mean and needn't be a level. Weight in a distant band can pull a mark far out, and the centre too.", "The shares of the highest filled and the lowest empty state are means over any states that are degenerate with them. Those within 0.3 eV can differ, since a flatter band nearby can outweigh that state.", "The rest of the states lies in shells that aren't named, such as most elements' outer s, or in no orbital, as between the atoms."], "caution": "Some of these results are doubtful; see the notes after them.", "structure": {"cell": {"a": 8.006, "b": 8.113, "c": 11.901, "alpha": 83.12, "beta": 82.37, "gamma": 68.6}, "sites": [["C", "1a", 0, 0, 0], ["C", "1a", 0.012, 0.2094, 0.3419], ["C", "1a", 0.0822, 0.2502, 0.4438], ["C", "1a", 0.0763, 0.1017, 0.9034], ["C", "1a", 0.0781, 0.7757, 0.1487], ["C", "1a", 0.1853, 0.0818, 0.5154], ["C", "1a", 0.1985, 0.8309, 0.8028], ["C", "1a", 0.3292, 0.5565, 0.7027], ["C", "1a", 0.3471, 0.7072, 0.7343], ["C", "1a", 0.358, 0.9666, 0.4541], ["C", "1a", 0.3734, 0.8041, 0.4176], ["C", "1a", 0.3885, 0.2481, 0.1899], ["C", "1a", 0.3818, 0.0195, 0.8045], ["C", "1a", 0.4319, 0.0887, 0.1323], ["C", "1a", 0.4716, 0.4351, 0.6405], ["C", "1a", 0.5059, 0.0217, 0.4336], ["C", "1a", 0.5082, 0.741, 0.7037], ["C", "1a", 0.5052, 0.5408, 0.9792], ["C", "1a", 0.5331, 0.6996, 0.3606], ["C", "1a", 0.529, 0.8935, 0.7356], ["C", "1a", 0.5604, 0.6776, 0.9996], ["C", "1a", 0.6314, 0.465, 0.6099], ["C", "1a", 0.6251, 0.3953, 0.9245], ["C", "1a", 0.6522, 0.6182, 0.6406], ["C", "1a", 0.6663, 0.9172, 0.3771], ["C", "1a", 0.6799, 0.7562, 0.3399], ["C", "1a", 0.6883, 0.9238, 0.7035], ["C", "1a", 0.7357, 0.6695, 0.9639], ["C", "1a", 0.7798, 0.3371, 0.5432], ["C", "1a", 0.8016, 0.3849, 0.8895], ["C", "1a", 0.8133, 0.6518, 0.6092], ["C", "1a", 0.8258, 0.3272, 0.1949], ["C", "1a", 0.8301, 0.8033, 0.6403], ["C", "1a", 0.8555, 0.5235, 0.9093], ["C", "1a", 0.9323, 0.2284, 0.8293], ["C", "1a", 0.9638, 0.5259, 0.5419], ["H", "1a", 0.0247, 0.6879, 0.1147], ["H", "1a", 0.0967, 0.0065, 0.5434], ["H", "1a", 0.1372, 0.179, 0.942], ["H", "1a", 0.1734, 0.3208, 0.4097], ["H", "1a", 0.1991, 0.6987, 0.1898], ["H", "1a", 0.216, 0.1268, 0.5909], ["H", "1a", 0.2041, 0.5335, 0.7273], ["H", "1a", 0.2597, 0.7593, 0.4334], ["H", "1a", 0.3513, 0.0118, 0.1749], ["H", "1a", 0.4041, 0.123, 0.0434], ["H", "1a", 0.3682, 0.5476, 0.0062], ["H", "1a", 0.4582, 0.3171, 0.6153], ["H", "1a", 0.4973, 0.1472, 0.4618], ["H", "1a", 0.4657, 0.7902, 0.0422], ["H", "1a", 0.5419, 0.5737, 0.3331], ["H", "1a", 0.575, 0.0102, 0.1347], ["H", "1a", 0.5819, 0.2891, 0.9082], ["H", "1a", 0.7015, 0.0419, 0.7286], ["H", "1a", 0.7268, 0.4542, 0.1691], ["H", "1a", 0.7808, 0.961, 0.3643], ["H", "1a", 0.7645, 0.2262, 0.2149], ["H", "1a", 0.8048, 0.6734, 0.2965], ["H", "1a", 0.7786, 0.7775, 0.9767], ["H", "1a", 0.8609, 0.1531, 0.7992], ["H", "1a", 0.9359, 0.2854, 0.128], ["H", "1a", 0.9543, 0.8273, 0.6143], ["H", "1a", 0.9913, 0.5197, 0.8806], ["H", "1a", 1.0045, 0.2759, 0.7555], ["H", "1a", 0.9771, 0.8612, 0.2073], ["O", "1a", 0.0644, 0.0657, 0.304], ["O", "1a", 0.0552, 0.8097, 0.8325], ["O", "1a", 0.1073, 0.5466, 0.5136], ["O", "1a", 0.1328, 0.883, 0.056], ["O", "1a", 0.391, 0.1548, 0.8343], ["O", "1a", 0.7708, 0.2011, 0.5146], ["O", "1a", 0.8416, 0.029, 0.0261], ["O", "1a", 0.8938, 0.3551, 0.2945], ["N", "1a", 0.2258, 0.9783, 0.8351], ["N", "1a", 0.3533, 0.3748, 0.2369], ["N", "1a", 0.936, 0.3763, 0.5124]], "relaxed_in": "r²SCAN+rVV10", "starting_structure": "a measured one from the Crystallography Open Database"}, "values": {"filled_shells": {"C 2p": {"electrons_per_atom": 2.7, "centre_eV": -4.8, "lower_mark_eV": -9.1, "upper_mark_eV": -1.1}, "H 1s": {"electrons_per_atom": 0.7, "centre_eV": -5.15, "lower_mark_eV": -9.2, "upper_mark_eV": -2.3}, "O 2p": {"electrons_per_atom": 4.5, "centre_eV": -3.56, "lower_mark_eV": -7.1, "upper_mark_eV": -1.0}, "N 2p": {"electrons_per_atom": 3.4, "centre_eV": -4.46, "lower_mark_eV": -10.6, "upper_mark_eV": -1.5}}, "shares_within_0.3_eV_of_the_valence_band_top_percent": {"C 2p": 89, "O 2p": 8, "N 2p": 1, "H 1s": 1, "the rest": 1}, "shares_within_0.3_eV_of_the_conduction_band_bottom_percent": {"C 2p": 74, "O 2p": 23, "the rest": 2}, "shares_of_the_highest_filled_state_percent": {"C 2p": 85, "O 2p": 12, "H 1s": 1, "N 2p": 1, "the rest": 1}, "shares_of_the_lowest_empty_state_percent": {"C 2p": 75, "O 2p": 23, "the rest": 2}}, "ground_state": {"method": "r²SCAN+rVV10", "program": "our DFT code", "energy_above_hull_meV_per_atom": 200, "magnetic_order": "none"}, "notes_on_the_results": {"notes": ["What a shell has below the lowest energy that is counted, as in the 2s bands of N, O and F, is left out, so its count can be short. That limit may run through a band here, so the marks and centres of N 2p may depend on it.", "The remaining notes are on the crystal's structure and ground state.", "In our tests on crystals of molecules, so narrow a gap in r²SCAN+rVV10 was typically 25 to 40% narrower than HSE06's, which may itself be too narrow."]}, "run_times": {"this_property": ["Our DFT code, r²SCAN+rVV10 single point with density of states (76 atoms, 48 k-points, 320-point k-mesh for the density of states): 11 min on 16 vCPUs (Intel Xeon)."]}}